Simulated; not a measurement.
{"formula": "RbGeClF2", "space_group": "P2_1/m", "property": "orbital make-up of the electronic states", "method": {"name": "r²SCAN+rVV10, with Löwdin's projections of the states", "program": "our DFT code", "known_error": "In our tests on 61 crystals, our DFT code and VASP agreed within 0.05 eV on a centre and 1 point on a share nine times in ten, but another choice of orbitals often changes a share by 10 to 60% of itself, and typically moves a centre by 0.1 eV, or by 0.3 for an early metal's d and 0.7 for a metal's p."}, "notes": ["Our DFT code projects the states on free atoms' orbitals, made orthogonal by Löwdin's method, and our own script averages over energy, so counts and shares are approximate.", "A shell's centre is the mean energy of the middle 80% of its filled states, over all its element's atoms, and its marks are the means around their 10% and 90% points. Its count includes its share of the bonds, so a formally empty shell has one too.", "What a shell has below the lowest energy that is counted, as in the 2s bands of N, O and F, is left out, so its count can be short.", "Energies are from the valence-band top, and states are counted down to −12 eV, or −17 for Rb 4p and Ge 4s. A shell may have gaps between its marks, so its centre is a mean and needn't be a level. Weight in a distant band can pull a mark far out, and the centre too.", "The shares of the highest filled and the lowest empty state are means over any states that are degenerate with them. Those within 0.3 eV can differ, since a flatter band nearby can outweigh that state.", "The rest of the states lies in shells that aren't named, such as most elements' outer s, or in no orbital, as between the atoms. Most metals' empty p shells aren't projected on, so their neighbours' counts and shares take in part of that weight.", "These states are calculated without spin–orbit coupling, which would split Rb 4p.", "The remaining notes are on the crystal's structure and ground state.", "The gap of a halide in r²SCAN+rVV10 is typically 25 to 35% too narrow, by our tests."], "structure": {"cell": {"a": 5.433, "b": 5.992, "c": 7.259, "beta": 106.46}, "sites": [["Rb", "2e", 0.1642, 0.25, 0.3274], ["Ge", "2e", 0.3796, 0.25, 0.8718], ["Cl", "2e", 0.8101, 0.25, 0.8468], ["F", "4f", 0.2842, 0.0309, 0.6894]], "relaxed_in": "r²SCAN+rVV10", "starting_structure": "a calculated one, made by putting other elements into a structure from the Materials Project or the Crystallography Open Database and relaxing it with the learned potential PET-OMat"}, "values": {"filled_shells": {"Rb 4p": {"electrons_per_atom": 6.0, "centre_eV": -9.25, "lower_mark_eV": -9.3, "upper_mark_eV": -9.1}, "Ge 4s": {"electrons_per_atom": 1.6, "centre_eV": -4.69, "lower_mark_eV": -8.1, "upper_mark_eV": -0.4}, "Ge 4p": {"electrons_per_atom": 1.2, "centre_eV": -3.31, "lower_mark_eV": -5.1, "upper_mark_eV": -0.4}, "Cl 3p": {"electrons_per_atom": 5.5, "centre_eV": -2.33, "lower_mark_eV": -4.3, "upper_mark_eV": -1.2}, "F 2p": {"electrons_per_atom": 5.6, "centre_eV": -4.16, "lower_mark_eV": -6.3, "upper_mark_eV": -3.0}}, "shares_within_0.3_eV_of_the_valence_band_top_percent": {"Ge 4s": 33, "Cl 3p": 30, "Ge 4p": 24, "F 2p": 12, "the rest": 2}, "shares_within_0.3_eV_of_the_conduction_band_bottom_percent": {"Ge 4p": 74, "F 2p": 10, "Cl 3p": 4, "the rest": 12}, "shares_of_the_highest_filled_state_percent": {"Ge 4s": 36, "Cl 3p": 27, "Ge 4p": 24, "F 2p": 10, "the rest": 3}, "shares_of_the_lowest_empty_state_percent": {"Ge 4p": 76, "F 2p": 11, "Cl 3p": 4, "the rest": 10}}, "ground_state": {"method": "r²SCAN+rVV10", "program": "our DFT code", "energy_above_hull_meV_per_atom": 66, "magnetic_order": "none"}, "notes_on_the_results": {"notes": ["The highest energy at which Rb 4p holds most of the states is −9.16 eV, and the next band begins 1.00 eV above that."]}, "run_times": {"this_property": ["Our DFT code, r²SCAN+rVV10 single point with density of states (10 atoms, 100 k-points, 880-point k-mesh for the density of states): 12 s on 16 vCPUs (AMD EPYC)."]}}